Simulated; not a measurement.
{"property": "XPS core-level shifts at a defect", "host": "monoclinic HfO₂", "formula": "HfO2", "space_group": "P2_1/c", "defect": "Si on a site of Hf next to an interstitial H", "symbol": "Si_Hf–H_i(-1)", "charge": -1, "series": ["Core-level shifts of Si in monoclinic HfO₂", "Core-level shifts of the host's atoms around a guest on a site of Hf next to an interstitial H in monoclinic HfO₂"], "method": "Every value is calculated by DFT, and not measured, in the plane-wave PAW program VASP 6.6.1. The cell has 144 sites, on a lattice from r²SCAN in our DFT code, with one mean-value k-point, a cutoff of 410 eV and the PAW files H, Hf_sv_GW, O and Si_GW. The start is the lowest state of this charge in an earlier search of many sites, shapes and spins, in r²SCAN and HSE06. Its relaxation is in the meta-GGA r²SCAN, as a closed shell. That state's bonds, charges and core levels are used to choose at most three atoms, within 5.5 Å of the defect. On that structure, r²SCAN, the screened hybrid HSE06 and the GGA PBEsol give each one's binding energy as the difference of two total energies (ΔSCF), without and with a whole core hole. Its electron leaves the cell, the valence electrons relax, and the atoms and the other core electrons are held. The hole has no spin, and there is no spin–orbit coupling. Such an energy holds a constant of the PAW file, so only its shift is given, from a reference in the same supercell. Our own code aligns each cell with the perfect one by its far atoms' core levels, and takes out the potential of a charged defect's images, as Kumagai and Oba's point charges (Phys. Rev. B 89, 195205) in the crystal's calculated static permittivity. Bader charges are from critic2, with the smooth valence density summed in the whole density's basins, so they can differ from all-electron ones. The warm-ups start from neutral atoms' density, which in a charged cell draws a harmless warning from VASP's mixer (BRMIX).", "definitions": "A positive shift is to a higher binding energy. It's that between two peaks of one sample, with one Fermi level, in the limit of few defects. A defect that moves the Fermi level also moves all the peaks together, which isn't counted. A charged defect's own potential is counted, with no screening by free carriers or by a nearby defect of the other sign. The initial-state part is from the Kohn–Sham core level in the ground state, and the screening part is the rest, which is negative where the electrons screen the hole better than at the reference. The final state is the one that an SCF with a closed shell reached, and there are no satellites, widths or intensities. Few atoms lie beside a dilute defect, so a shift doesn't show that its peak could be seen. A small v is a vacancy.", "lab_check": "This method missed its lab check, whose mark was a mean miss of 25%. On 36 shifts of a host's atom with one or two known bonds changed, r²SCAN's mean miss was 0.63 eV, or 56% of the measured shifts' mean size (59% in HSE06 and 52% in PBEsol). Of the 34 that were measured at 0.3 eV or more, it gave 33 the right sign and 1 almost no shift, but it gave the smaller shift of Si–H in silicon the wrong sign. All are lines of O, C, Si, Ge or As, so no metal's line was checked, and none was measured at a lone defect in a bulk crystal. They are of the same bond at a surface, at an interface or in a film, where its strain, screening and charge differ. Our shift was too large in 13 of the 14 where our defect was charged (mostly O–H), and too small in 15 of the 22 where it was neutral. On 6 shifts between two forms of a guest, mostly in heavily doped or implanted samples, r²SCAN's mean miss was 2.55 eV (89%), with every sign right. Most of that miss is from two shifts in SiO₂ between forms of opposite charge, which it made about 2.5 times too large.", "known_error": "In our tests in r²SCAN, a cell about twice as large moved 35 shifts at 16 charged defects by a mean 0.02 eV (1.5% of their mean size) and at most 0.08, and 12 shifts at 6 neutral ones by a mean 0.04 eV (6%) and at most 0.15, at a deep defect in silicon. A cutoff of 600 eV with harder PAW files for the light elements moved 20 shifts by a mean 0.01 eV (0.7%). Like atoms' core levels in the perfect cells differ by up to 0.04 eV, and mostly by under 0.01, so a shift of under 0.1 eV means little. Searching 61 defects again, with three times the random moves, found a lower state at 7 of their 183 stable charges (4%).", "notes": ["H has no core level.", "In our tests on a few gas molecules, the frozen core of this PAW file for Si made Si 2p shifts about 10% larger than all-electron ΔSCF's in PySCF with bonds to F or Cl, and about 20% with bonds to O."], "lines": [{"line": "Si 2p", "atom": "Si1", "which": "the defect's own Si", "neighbours_in_r²SCAN": "1 H at 1.40 Å and 3 O at 1.63 to 1.66 Å", "Bader_charge_in_r²SCAN_e": 3.03, "against": "the line of Si_Hf(0) in the same crystal", "shift_eV": {"r²SCAN": -1.66, "HSE06": -1.7, "PBEsol": -1.57}, "agreement_between_methods": "The three methods agree on the sign. They span 0.13 eV, or 8% of their mean size.", "parts_in_r²SCAN_eV": {"initial_state": -1.77, "screening": 0.11}, "alignment_and_images_included_in_r²SCAN_eV": -0.17, "reference_sites_in_r²SCAN": [{"neighbours": "4 O at 1.64 to 1.73 Å", "Bader_charge_e": 3.15}]}, {"line": "O 1s", "atom": "O3", "which": "the O whose bonds the defect changes most, or one of several such, which is on or near a site of its own, 1.6 Å from the nearest part of the defect", "neighbours_in_r²SCAN": "1 Si at 1.63 Å and 2 Hf at 2.10 to 2.20 Å", "Bader_charge_in_r²SCAN_e": -1.5, "against": "the line of O on the same kind of site in the perfect crystal", "shift_eV": {"r²SCAN": 0.96, "HSE06": 0.95, "PBEsol": 0.87}, "shift_from_the_mean_line_of_all_its_sites_eV": {"r²SCAN": 0.71, "HSE06": 0.69, "PBEsol": 0.63}, "agreement_between_methods": "The three methods agree on the sign. They span 0.09 eV, or 10% of their mean size.", "parts_in_r²SCAN_eV": {"initial_state": 0.46, "screening": 0.5}, "alignment_and_images_included_in_r²SCAN_eV": -0.22, "reference_sites_in_r²SCAN": [{"share": 0.5, "neighbours": "4 Hf at 2.14 to 2.25 Å", "Bader_charge_e": -1.35, "shift_from_the_mean_eV": 0.24}, {"is_this_atom's": true, "share": 0.5, "neighbours": "3 Hf at 2.04 to 2.14 Å", "Bader_charge_e": -1.29, "shift_from_the_mean_eV": -0.24}]}, {"line": "O 1s", "atom": "O6", "which": "of the O at and around the defect, the one with the largest initial-state shift, which is on or near a site of its own, 2.0 Å from the nearest part of the defect", "neighbours_in_r²SCAN": "3 Hf at 2.06 to 2.11 Å", "Bader_charge_in_r²SCAN_e": -1.28, "against": "the line of O on the same kind of site in the perfect crystal", "shift_eV": {"r²SCAN": -0.97, "HSE06": -1.0, "PBEsol": -0.9}, "shift_from_the_mean_line_of_all_its_sites_eV": {"r²SCAN": -0.73, "HSE06": -0.74, "PBEsol": -0.66}, "agreement_between_methods": "The three methods agree on the sign. They span 0.10 eV, or 10% of their mean size.", "parts_in_r²SCAN_eV": {"initial_state": -0.93, "screening": -0.04}, "alignment_and_images_included_in_r²SCAN_eV": -0.22, "reference_sites_in_r²SCAN": [{"is_this_atom's": true, "share": 0.5, "neighbours": "4 Hf at 2.14 to 2.25 Å", "Bader_charge_e": -1.35, "shift_from_the_mean_eV": 0.24}, {"share": 0.5, "neighbours": "3 Hf at 2.04 to 2.14 Å", "Bader_charge_e": -1.29, "shift_from_the_mean_eV": -0.24}]}], "structure_in_r²SCAN": {"shape": "One Si lies 0.76 Å from a 7-fold site of Hf, with 1 H at 1.40 Å and 3 O at 1.63 to 1.66 Å. One H lies between the sites, with 1 Si at 1.40 Å and 4 O at 2.04 to 2.28 Å. Those two atoms are 1.40 Å apart.", "largest_force_eV_per_Å": 0.03, "triplet_above_the_closed_shell_at_this_structure_and_k_point_eV": 4.58, "nearest_and_most_shifted_atoms": {"columns": "atom, x, y and z (Å from the defect's middle), Bader charge (e), and initial-state shift (eV; Hf 4f, O 1s and Si 2p) from its own site in the perfect crystal, or for one of the defect's own atoms from its reference", "rows": ["Si1 0.642 -0.196 0.197 +3.03 -1.77", "H2 -0.642 0.197 -0.197 -0.61 –", "O3 1.168 -1.441 -0.720 -1.50 +0.46", "O4 1.770 0.995 0.240 -1.49 +0.52", "O5 0.776 -0.686 1.780 -1.49 +0.53", "O6 -0.816 1.666 -1.608 -1.28 -0.93", "O7 -1.309 -1.151 -1.820 -1.30 -0.84", "O8 -1.286 1.730 1.266 -1.29 -0.78", "O9 -1.800 -1.235 1.149 -1.31 -0.83", "Hf10 2.514 0.501 2.242 +2.62 +0.06", "Hf11 -2.253 2.593 -0.445 +2.65 -0.38", "O12 -3.479 1.115 0.275 -1.28 -0.35", "Hf13 -1.821 0.473 -3.031 +2.64 -0.39", "O14 3.505 -1.092 0.969 -1.36 -0.05", "Hf15 -2.674 0.458 2.138 +2.65 -0.38", "Hf16 -2.236 -2.491 -0.434 +2.65 -0.33", "O17 -3.138 1.887 -2.304 -1.29 -0.49"]}, "references": {"Si_Hf(0)": "One Si lies 0.52 Å from a 7-fold site of Hf, with 4 O at 1.64 to 1.73 Å."}, "primitive_cell_Å": ["5.1136 0.0000 -0.0068", "0.0000 5.1816 0.0000", "-0.8647 0.0000 5.2237"], "supercell_matrix": [[-1, 2, -1], [1, 2, 1], [2, -1, -1]], "nearest_image_Å": 12.4}, "run_times": ["r²SCAN relaxation in VASP, with core levels and a triplet's single point, 2 runs (144 to 145 atoms): 533 to 1,005 s each on 16 vCPUs (AMD EPYC, Intel Xeon).", "r²SCAN relaxation of the perfect cell in VASP, with core levels and Bader charges (144 atoms): 341 s on 16 vCPUs (AMD EPYC).", "r²SCAN single point in VASP, and its Bader charges in critic2, 3 runs (144 to 145 atoms): 196 to 274 s each on 16 vCPUs (AMD EPYC, Intel Xeon).", "r²SCAN single points without a core hole and with each, in VASP, from a semilocal warm-up, 3 runs (144 to 145 atoms): 379 to 891 s each on 16 vCPUs (AMD EPYC, Intel Xeon).", "HSE06 single point without a core hole, in VASP, from a semilocal warm-up, 3 runs (144 to 145 atoms): 1,096 to 2,164 s each on 16 vCPUs (AMD EPYC, Intel Xeon).", "HSE06 single point with a core hole, in VASP, from a semilocal warm-up, 6 runs (144 to 145 atoms): 1,047 to 2,172 s each on 16 vCPUs (AMD EPYC, Intel Xeon).", "PBEsol single points without a core hole and with each, in VASP, from a semilocal warm-up, 3 runs (144 to 145 atoms): 199 to 753 s each on 16 vCPUs (AMD EPYC).", "PBEsol single point without a core hole, in VASP, from a semilocal warm-up (144 atoms): 222 s on 16 vCPUs (AMD EPYC)."]}